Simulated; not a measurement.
{"material": "ScPd₂Ga on 6H-SiC(0001)", "family": "contacts to silicon carbide", "design": {"semiconductor": "6H-SiC", "face": "(0001)", "contact": "ScPd2Ga"}, "name": "ScPd₂Ga on 6H-SiC(0001)", "semiconductor": "6H-SiC", "semiconductor_face": "(0001)", "contact": "ScPd2Ga", "contact_structure": "relaxed from COD 1523491", "contact_space_group": "Fm-3m", "spin": "none, so any magnetic order is left out", "terminating_element": null, "segregated_element": null, "method": "Periodic cells of alternating semiconductor and contact, each with two interfaces and its own orientation of the contact, which takes the strain. The learned potential PET-MAD chose each cell's endings and arrangement. Our DFT code then relaxed all but the semiconductor's middle in r²SCAN (PAW, 480 eV). A barrier joins r²SCAN's Fermi level to the bulk's HSE06 band edges through the electrostatic potential in that middle, with spin–orbit coupling in the valence edge. It is the named face's, and the interface energy is the mean of that face's and the opposite one's. The interface energy is against the bulk semiconductor and the strained contact, whose strain energy is the learned potential's, at the chemical potentials given, which are in the middle of any range that is left free, and against the pure element for any added atoms. That with no reservoir has each cell at the potentials that favour it least, of those that the two crystals allow. A relaxation has settled once its forces are under 0.12 eV/Å and the next step promises under 0.03 eV, or once they are under 0.35 eV/Å and two steps have gained under 0.03 eV.", "check_against_measurements": {"summary": "This method failed its comparison with measurements on such contacts. Against 8 published barriers of cleanly laid or reacted contacts on bare 6H-SiC, it was 0.39 eV off (root mean square), and 0.18 eV too high on average. Seven more, on oxygen-covered 3C-SiC, were 0.71 eV too low. Over all 15, the difference between two contacts was 0.51 eV off, which is worse than the 0.41 eV of predicting none, and had the right sign in only 12 of 23 pairs that differ by 0.2 eV or more. Most compounds, and interface energies, are unchecked. The calculated gaps are 0.11 to 0.14 eV under the measured ones in Hara's thesis (Kyoto University). So these values are this method's, and aren't known to be a real contact's.", "properties": {}}, "notes": ["on this polar face the barrier is rough, as the potential's slope in the semiconductor's middle is followed in a straight line to the face", "every interface is clean and at 0 K; the search lets the outer 3 to 4 Å of each crystal mix, which for a reactive metal can take up most or all of the contact, as that may be only 11 Å thick", "the search is short and can miss the lowest arrangement, and the barriers have no image lowering or band bending", "the k-mesh is shifted to leave out the zone's centre, so states at a band's very edge aren't sampled; a negative barrier means that the Fermi level lies in the band, and its size is rough", "VASP supplied the band edges' small steps from the k-mesh to the true extrema, and the spin–orbit shift", "the search could add or remove outer atoms, so the element that meets the contact needn't be the one that usually ends this face"], "electron_barrier_eV": 1.42, "hole_barrier_eV": 1.49, "hse06_band_gap_eV": 2.91, "interface_energy_J_per_m2": 1.49, "interface_energy_with_no_reservoir_J_per_m2": 2.43, "values_are": "means over the cells", "cells_without_a_result": 0, "barrier_standard_error_eV": 0.19, "barrier_standard_error_is": "from the 0.27 eV by which such a contact's cells usually scatter", "chemical_potentials_against_the_elements_eV": {"Si": -0.36, "C": -0.36, "Sc": -1.2, "Pd": -0.6, "Ga": -1.2}, "cells": [{"contact_face": "(111)", "contact_strains_percent": [3.0, 3.0], "area_angstrom2": 73.8, "formula": "C81Ga12Pd33Sc15Si89", "electron_barrier_eV": 1.3, "hole_barrier_eV": 1.61, "interface_energy_J_per_m2": 1.5, "rough_electron_barrier_at_the_opposite_face_eV": 1.46, "k_mesh": [4, 4, 1], "largest_force_eV_per_angstrom": 0.108, "relaxation_settled": true, "thickest_mixed_layer_angstrom": 0.0, "contact_atoms": 60, "contact_atoms_over_3.6_angstrom_from_the_semiconductors": 39, "structure_from_the_learned_potential": {"lattice_angstrom": [[9.23, 0.0, 0.0], [-4.615, 7.993, 0.0], [1.097, -1.029, 38.324]], "species": ["Ga", "Ga", "Ga", "Ga", "Pd", "Pd", "Pd", "Pd", "Sc", "Sc", "Pd", "Pd", "Pd", "Pd", "Sc", "Si", "Si", "Si", "Si", "Si", "Si", "Si", "Si", "C", "C", "C", "C", "C", "C", "C", "C", "C", "Si", "Si", "Si", "Si", "Si", "Si", "Si", "Si", "Si", "C", "C", "C", "C", "C", "C", "C", "C", "C", "Si", "Si", "Si", "Si", "Si", "Si", "Si", "Si", "Si", "C", "C", "C", "C", "C", "C", "C", "C", "C", "Si", "Si", "Si", "Si", "Si", "Si", "Si", "Si", "Si", "C", "C", "C", "C", "C", "C", "C", "C", "C", "Si", "Si", "Si", "Si", "Si", "Si", "Si", "Si", "Si", "C", "C", "C", "C", "C", "C", "C", "C", "C", "Si", "Si", "Si", "Si", "Si", "Si", "Si", "Si", "Si", "C", "C", "C", "C", "C", "C", "C", "C", "C", "Si", "Si", "Si", "Si", "Si", "Si", "Si", "Si", "Si", "C", "C", "C", "C", "C", "C", "C", "C", "C", "Si", "Si", "Si", "Si", "Si", "Si", "Si", "Si", "Si", "C", "C", "C", "C", "C", "C", "C", "C", "C", "Si", "Si", "Si", "Si", "Si", "Si", "Si", "Si", "Si", "C", "C", "C", "C", "C", "C", "C", "C", "C", "Si", "Si", "Si", "Si", "Si", "Si", "Si", "Si", "Si", "Pd", "Pd", "Pd", "Pd", "Pd", "Pd", "Sc", "Sc", "Sc", "Sc", "Pd", "Pd", "Pd", "Ga", "Ga", "Ga", "Ga", "Pd", "Pd", "Pd", "Pd", "Sc", "Sc", "Sc", "Sc", "Pd", "Pd", "Pd", "Pd", "Ga", "Ga", "Ga", "Ga", "Pd", "Pd", "Pd", "Pd", "Sc", "Sc", "Sc", "Sc", "Pd", "Pd", "Pd", "Pd"], "cartesian_positions_angstrom": [[-1.166, 3.272, -16.178], [1.197, 7.289, -16.075], [3.573, 3.348, -16.03], [-3.495, 7.312, -16.073], [8.091, 0.664, -15.286], [3.304, 0.307, -14.959], [5.895, 4.866, -15.139], [0.273, 5.15, -14.656], [1.272, 2.405, -14.411], [3.163, 5.706, -14.374], [4.476, 2.732, -13.681], [1.261, 7.88, -13.605], [-1.584, 2.988, -13.631], [-3.957, 7.615, -13.568], [-1.565, 6.217, -12.773], [7.828, 0.82, -12.519], [2.851, 3.67, -12.237], [1.416, 5.933, -12.246], [0.188, 3.793, -12.258], [5.988, 3.845, -12.21], [4.276, 0.87, -12.201], [1.914, 0.948, -12.156], [4.759, 5.864, -12.15], [7.723, 0.871, -10.538], [-1.544, 6.219, -10.444], [1.531, 6.207, -10.373], [0.004, 3.561, -10.38], [6.134, 3.542, -10.36], [4.611, 0.905, -10.353], [3.053, 3.565, -10.35], [1.559, 0.898, -10.325], [4.616, 6.193, -10.322], [6.177, 1.76, -9.823], [-0.001, 1.774, -9.806], [3.077, 7.107, -9.806], [-0.037, 7.09, -9.791], [-1.547, 4.476, -9.796], [-3.043, 7.085, -9.771], [1.524, 4.446, -9.706], [4.605, 4.424, -9.706], [3.084, 1.791, -9.704], [6.168, 1.767, -7.908], [-0.007, 1.775, -7.901], [3.073, 7.111, -7.901], [-0.004, 7.105, -7.883], [-1.541, 4.442, -7.886], [-3.074, 7.104, -7.87], [1.532, 4.443, -7.84], [4.61, 4.432, -7.838], [3.08, 1.783, -7.836], [-1.538, 2.665, -7.256], [6.151, -0.002, -7.256], [-0.002, -0.0, -7.254], [-0.013, 5.334, -7.235], [-3.073, 5.329, -7.234], [-1.538, 7.988, -7.233], [3.074, 5.336, -7.23], [1.53, 2.662, -7.229], [4.629, 2.655, -7.228], [-0.003, 0.001, -5.354], [7.691, 2.664, -5.354], [6.154, 5.329, -5.341], [-1.539, 7.992, -5.34], [1.533, 2.663, -5.34], [-0.005, 5.331, -5.341], [1.538, 7.993, -5.354], [4.62, 2.66, -5.338], [3.075, 5.333, -5.34], [3.076, 7.109, -4.721], [6.157, 1.774, -4.72], [4.616, 4.441, -4.72], [-3.079, 7.106, -4.721], [-0.004, 1.775, -4.721], [-1.54, 4.439, -4.72], [0.0, 7.106, -4.72], [3.077, 1.774, -4.719], [1.535, 4.442, -4.72], [3.077, 7.105, -2.831], [6.153, 1.776, -2.831], [4.615, 4.441, -2.831], [-3.077, 7.105, -2.831], [0.0, 1.776, -2.831], [-1.538, 4.441, -2.831], [0.0, 7.105, -2.831], [3.077, 1.776, -2.831], [1.538, 4.441, -2.831], [1.538, 6.217, -2.204], [4.615, 0.888, -2.204], [3.077, 3.553, -2.204], [4.615, 6.217, -2.204], [7.692, 0.888, -2.204], [6.153, 3.553, -2.204], [-1.538, 6.217, -2.204], [1.538, 0.888, -2.204], [0.0, 3.553, -2.204], [1.538, 6.217, -0.317], [4.615, 0.888, -0.317], [3.077, 3.553, -0.317], [4.615, 6.217, -0.317], [7.692, 0.888, -0.317], [6.153, 3.553, -0.317], [-1.538, 6.217, -0.317], [1.538, 0.888, -0.317], [0.0, 3.553, -0.317], [0.0, 0.0, 0.314], [7.692, 2.664, 0.314], [6.153, 5.329, 0.314], [-1.538, 7.993, 0.314], [1.538, 2.664, 0.314], [0.0, 5.329, 0.314], [1.538, 7.993, 0.314], [4.615, 2.664, 0.314], [3.077, 5.329, 0.314], [0.0, 0.0, 2.206], [7.692, 2.664, 2.206], [6.153, 5.329, 2.206], [-1.538, 7.993, 2.206], [1.538, 2.664, 2.206], [0.0, 5.329, 2.206], [1.538, 7.993, 2.206], [4.615, 2.664, 2.206], [3.077, 5.329, 2.206], [1.538, 6.217, 2.831], [4.615, 0.888, 2.831], [3.077, 3.553, 2.831], [4.615, 6.217, 2.831], [7.692, 0.888, 2.831], [6.153, 3.553, 2.831], [-1.538, 6.217, 2.831], [1.538, 0.888, 2.831], [0.0, 3.553, 2.831], [1.535, 6.219, 4.727], [4.615, 0.881, 4.725], [3.073, 3.553, 4.727], [4.615, 6.219, 4.718], [7.694, 0.886, 4.714], [6.157, 3.554, 4.727], [-1.535, 6.218, 4.726], [1.536, 0.888, 4.714], [0.001, 3.56, 4.722], [3.074, 7.105, 5.344], [6.158, 1.769, 5.337], [4.614, 4.446, 5.341], [-3.075, 7.105, 5.341], [-0.0, 1.781, 5.33], [-1.533, 4.448, 5.36], [0.0, 7.1, 5.37], [3.072, 1.769, 5.337], [1.534, 4.448, 5.36], [-0.0, 1.786, 7.206], [6.161, 1.763, 7.225], [3.068, 1.763, 7.225], [4.614, 4.45, 7.23], [-3.079, 7.105, 7.229], [3.077, 7.105, 7.234], [1.532, 4.453, 7.266], [-1.532, 4.454, 7.264], [0.0, 7.097, 7.288], [4.614, 2.66, 7.789], [0.0, 0.015, 7.83], [-1.532, 2.666, 7.843], [1.53, 2.666, 7.845], [3.078, 5.338, 7.879], [-3.08, 5.339, 7.875], [1.551, 7.982, 7.89], [-1.552, 7.98, 7.885], [0.0, 5.328, 7.953], [4.613, 2.657, 9.653], [-0.002, 0.044, 9.692], [-1.534, 2.671, 9.732], [1.531, 2.671, 9.735], [6.142, 5.344, 9.79], [3.086, 5.343, 9.796], [1.566, 7.97, 9.82], [-1.569, 7.965, 9.811], [-0.0, 5.323, 9.933], [6.16, 1.784, 10.297], [3.065, 1.776, 10.286], [4.616, 4.412, 10.364], [-0.002, 1.795, 10.423], [3.163, 7.121, 10.466], [-3.164, 7.122, 10.46], [1.585, 4.407, 10.489], [-1.585, 4.41, 10.476], [-0.003, 7.144, 10.539], [4.586, 2.511, 11.963], [4.613, 7.478, 12.528], [-0.009, 2.316, 12.745], [2.298, 3.905, 12.767], [6.883, 3.85, 12.713], [-0.02, 7.81, 12.858], [-0.019, 5.147, 13.253], [2.296, 1.164, 13.352], [6.938, 1.101, 13.324], [4.616, 5.071, 13.414], [2.308, 6.457, 14.388], [-2.328, 6.49, 14.326], [4.669, 2.396, 14.627], [4.626, 7.725, 15.143], [2.407, 3.829, 15.36], [6.936, 3.826, 15.27], [0.053, 7.798, 15.429], [0.036, 5.229, 16.035], [2.401, 1.145, 16.096], [4.651, 5.064, 16.163], [6.976, 1.111, 16.068], [-2.323, 6.455, 16.989], [0.076, 2.52, 16.648], [2.383, 6.429, 17.059], [4.707, 2.409, 17.18], [2.32, 3.67, 17.991], [0.017, 7.659, 18.029], [7.128, 3.78, 17.822], [4.642, 8.036, 17.686], [0.01, 5.01, 18.799], [2.289, 0.991, 18.736], [4.646, 5.011, 18.758], [6.91, 1.025, 18.798], [-2.256, 6.218, 19.677], [0.05, 2.391, 19.493], [2.217, 6.032, 19.729], [4.388, 2.234, 19.79], [4.428, 7.674, 20.427], [6.9, 3.483, 20.561], [0.104, 7.643, 20.751], [2.265, 3.568, 20.901], [-0.129, 4.955, 21.461], [2.19, 0.775, 21.3], [4.698, 5.015, 21.301], [6.848, 0.928, 22.236]]}, "structure_relaxed_in_r2scan": {"lattice_angstrom": [[9.23, 0.0, 0.0], [-4.615, 7.993, 0.0], [1.165, -1.077, 38.29]], "species": ["Ga", "Ga", "Ga", "Ga", "Pd", "Pd", "Pd", "Pd", "Sc", "Sc", "Pd", "Pd", "Pd", "Pd", "Sc", "Si", "Si", "Si", "Si", "Si", "Si", "Si", "Si", "C", "C", "C", "C", "C", "C", "C", "C", "C", "Si", "Si", "Si", "Si", "Si", "Si", "Si", "Si", "Si", "C", "C", "C", "C", "C", "C", "C", "C", "C", "Si", "Si", "Si", "Si", "Si", "Si", "Si", "Si", "Si", "C", "C", "C", "C", "C", "C", "C", "C", "C", "Si", "Si", "Si", "Si", "Si", "Si", "Si", "Si", "Si", "C", "C", "C", "C", "C", "C", "C", "C", "C", "Si", "Si", "Si", "Si", "Si", "Si", "Si", "Si", "Si", "C", "C", "C", "C", "C", "C", "C", "C", "C", "Si", "Si", "Si", "Si", "Si", "Si", "Si", "Si", "Si", "C", "C", "C", "C", "C", "C", "C", "C", "C", "Si", "Si", "Si", "Si", "Si", "Si", "Si", "Si", "Si", "C", "C", "C", "C", "C", "C", "C", "C", "C", "Si", "Si", "Si", "Si", "Si", "Si", "Si", "Si", "Si", "C", "C", "C", "C", "C", "C", "C", "C", "C", "Si", "Si", "Si", "Si", "Si", "Si", "Si", "Si", "Si", "C", "C", "C", "C", "C", "C", "C", "C", "C", "Si", "Si", "Si", "Si", "Si", "Si", "Si", "Si", "Si", "Pd", "Pd", "Pd", "Pd", "Pd", "Pd", "Sc", "Sc", "Sc", "Sc", "Pd", "Pd", "Pd", "Ga", "Ga", "Ga", "Ga", "Pd", "Pd", "Pd", "Pd", "Sc", "Sc", "Sc", "Sc", "Pd", "Pd", "Pd", "Pd", "Ga", "Ga", "Ga", "Ga", "Pd", "Pd", "Pd", "Pd", "Sc", "Sc", "Sc", "Sc", "Pd", "Pd", "Pd", "Pd"], "cartesian_positions_angstrom": [[-1.203, 3.292, -16.164], [1.154, 7.34, -16.071], [3.531, 3.422, -16.002], [-3.535, 7.347, -16.072], [8.016, 0.698, -15.254], [3.333, 0.297, -14.927], [5.92, 4.865, -15.096], [0.294, 5.137, -14.663], [1.293, 2.365, -14.413], [3.171, 5.758, -14.358], [4.421, 2.748, -13.69], [1.215, 7.8, -13.579], [-1.539, 3.055, -13.614], [-3.991, 7.636, -13.581], [-1.541, 6.192, -12.814], [7.791, 0.84, -12.521], [2.871, 3.713, -12.215], [1.445, 5.902, -12.221], [0.241, 3.752, -12.244], [5.979, 3.824, -12.216], [4.276, 0.886, -12.203], [1.914, 0.87, -12.142], [4.828, 5.889, -12.143], [7.722, 0.871, -10.547], [-1.538, 6.214, -10.451], [1.532, 6.198, -10.361], [0.012, 3.557, -10.374], [6.131, 3.545, -10.363], [4.603, 0.906, -10.354], [3.054, 3.568, -10.336], [1.562, 0.888, -10.317], [4.627, 6.192, -10.319], [6.173, 1.761, -9.825], [0.002, 1.768, -9.807], [3.083, 7.104, -9.812], [-0.036, 7.089, -9.789], [-1.544, 4.473, -9.797], [-3.034, 7.078, -9.761], [1.524, 4.444, -9.69], [4.61, 4.427, -9.697], [3.081, 1.789, -9.697], [6.168, 1.766, -7.909], [-0.006, 1.772, -7.898], [3.076, 7.109, -7.902], [-0.004, 7.104, -7.881], [-1.541, 4.44, -7.885], [-3.069, 7.1, -7.863], [1.533, 4.442, -7.832], [4.612, 4.432, -7.833], [3.08, 1.783, -7.832], [-1.538, 2.663, -7.26], [6.153, -0.002, -7.26], [0.0, -0.003, -7.256], [-0.012, 5.333, -7.236], [-3.071, 5.328, -7.233], [-1.536, 7.988, -7.232], [3.075, 5.336, -7.23], [1.529, 2.66, -7.228], [4.63, 2.654, -7.231], [-0.001, -0.0, -5.353], [7.692, 2.664, -5.356], [6.154, 5.327, -5.34], [-1.538, 7.993, -5.34], [1.532, 2.662, -5.339], [-0.006, 5.331, -5.343], [1.538, 7.992, -5.356], [4.623, 2.659, -5.34], [3.075, 5.335, -5.34], [3.076, 7.109, -4.721], [6.159, 1.772, -4.721], [4.615, 4.44, -4.72], [-3.078, 7.105, -4.722], [-0.005, 1.774, -4.721], [-1.54, 4.438, -4.72], [0.001, 7.106, -4.72], [3.077, 1.775, -4.719], [1.535, 4.442, -4.72], [3.077, 7.105, -2.831], [6.153, 1.776, -2.831], [4.615, 4.441, -2.831], [-3.077, 7.105, -2.831], [0.0, 1.776, -2.831], [-1.538, 4.441, -2.831], [0.0, 7.105, -2.831], [3.077, 1.776, -2.831], [1.538, 4.441, -2.831], [1.538, 6.217, -2.204], [4.615, 0.888, -2.204], [3.077, 3.553, -2.204], [4.615, 6.217, -2.204], [7.692, 0.888, -2.204], [6.153, 3.553, -2.204], [-1.538, 6.217, -2.204], [1.538, 0.888, -2.204], [0.0, 3.553, -2.204], [1.538, 6.217, -0.317], [4.615, 0.888, -0.317], [3.077, 3.553, -0.317], [4.615, 6.217, -0.317], [7.692, 0.888, -0.317], [6.153, 3.553, -0.317], [-1.538, 6.217, -0.317], [1.538, 0.888, -0.317], [0.0, 3.553, -0.317], [0.0, 0.0, 0.314], [7.692, 2.664, 0.314], [6.153, 5.329, 0.314], [-1.538, 7.993, 0.314], [1.538, 2.664, 0.314], [0.0, 5.329, 0.314], [1.538, 7.993, 0.314], [4.615, 2.664, 0.314], [3.077, 5.329, 0.314], [0.0, 0.0, 2.206], [7.692, 2.664, 2.206], [6.153, 5.329, 2.206], [-1.538, 7.993, 2.206], [1.538, 2.664, 2.206], [0.0, 5.329, 2.206], [1.538, 7.993, 2.206], [4.615, 2.664, 2.206], [3.077, 5.329, 2.206], [1.538, 6.217, 2.831], [4.615, 0.888, 2.831], [3.077, 3.553, 2.831], [4.615, 6.217, 2.831], [7.692, 0.888, 2.831], [6.153, 3.553, 2.831], [-1.538, 6.217, 2.831], [1.538, 0.888, 2.831], [0.0, 3.553, 2.831], [1.535, 6.219, 4.725], [4.614, 0.881, 4.725], [3.072, 3.555, 4.727], [4.613, 6.219, 4.716], [7.692, 0.886, 4.711], [6.158, 3.553, 4.728], [-1.534, 6.221, 4.725], [1.537, 0.886, 4.71], [-0.0, 3.56, 4.718], [3.072, 7.105, 5.348], [6.156, 1.768, 5.343], [4.615, 4.447, 5.348], [-3.076, 7.105, 5.343], [-0.0, 1.782, 5.326], [-1.533, 4.45, 5.362], [0.001, 7.102, 5.376], [3.071, 1.769, 5.341], [1.532, 4.449, 5.363], [-0.002, 1.789, 7.192], [6.159, 1.764, 7.228], [3.066, 1.762, 7.225], [4.613, 4.448, 7.235], [-3.079, 7.104, 7.223], [3.074, 7.103, 7.232], [1.531, 4.455, 7.264], [-1.533, 4.454, 7.261], [0.001, 7.101, 7.296], [4.611, 2.659, 7.803], [-0.001, 0.018, 7.823], [-1.532, 2.667, 7.844], [1.526, 2.667, 7.846], [3.077, 5.338, 7.892], [-3.079, 5.34, 7.883], [1.556, 7.985, 7.907], [-1.559, 7.98, 7.898], [-0.002, 5.329, 7.96], [4.611, 2.657, 9.662], [-0.001, 0.045, 9.672], [-1.533, 2.67, 9.726], [1.523, 2.668, 9.729], [6.143, 5.344, 9.782], [3.085, 5.344, 9.797], [1.574, 7.978, 9.844], [-1.581, 7.968, 9.826], [-0.0, 5.331, 9.929], [6.166, 1.794, 10.309], [3.047, 1.776, 10.29], [4.619, 4.426, 10.384], [-0.004, 1.78, 10.4], [3.181, 7.119, 10.479], [-3.182, 7.114, 10.47], [1.583, 4.408, 10.494], [-1.587, 4.412, 10.478], [-0.005, 7.15, 10.549], [4.55, 2.495, 11.957], [4.615, 7.411, 12.535], [-0.016, 2.268, 12.727], [2.27, 3.899, 12.766], [6.866, 3.799, 12.697], [-0.022, 7.831, 12.866], [-0.05, 5.161, 13.228], [2.294, 1.143, 13.342], [6.943, 1.059, 13.31], [4.604, 5.007, 13.428], [2.282, 6.426, 14.29], [-2.338, 6.464, 14.261], [4.716, 2.351, 14.584], [4.618, 7.692, 15.128], [2.412, 3.822, 15.336], [6.943, 3.833, 15.243], [0.043, 7.77, 15.408], [0.034, 5.212, 15.98], [2.428, 1.155, 16.093], [4.668, 5.012, 16.208], [6.958, 1.132, 16.085], [-2.29, 6.475, 16.949], [0.081, 2.522, 16.65], [2.375, 6.434, 16.978], [4.688, 2.4, 17.167], [2.346, 3.734, 17.97], [0.091, 7.722, 18.016], [7.107, 3.801, 17.806], [4.651, 8.02, 17.661], [0.013, 5.03, 18.807], [2.298, 1.029, 18.707], [4.657, 5.038, 18.749], [6.936, 1.044, 18.762], [-2.267, 6.205, 19.661], [0.01, 2.374, 19.468], [2.214, 6.118, 19.691], [4.459, 2.246, 19.807], [4.437, 7.668, 20.405], [6.926, 3.516, 20.579], [0.054, 7.629, 20.762], [2.252, 3.594, 20.852], [-0.088, 4.944, 21.532], [2.146, 0.814, 21.253], [4.65, 5.012, 21.277], [6.862, 0.938, 22.164]]}}, {"contact_face": "(111)", "contact_strains_percent": [4.9, 4.9], "area_angstrom2": 57.4, "formula": "C56Ga9Pd24Sc12Si62", "electron_barrier_eV": 1.53, "hole_barrier_eV": 1.38, "interface_energy_J_per_m2": 1.48, "rough_electron_barrier_at_the_opposite_face_eV": 1.13, "k_mesh": [4, 4, 1], "largest_force_eV_per_angstrom": 0.156, "relaxation_settled": true, "thickest_mixed_layer_angstrom": 0.0, "contact_atoms": 45, "contact_atoms_over_3.6_angstrom_from_the_semiconductors": 29, "structure_from_the_learned_potential": {"lattice_angstrom": [[-1.538, 7.993, 0.0], [-6.153, -5.329, 0.0], [2.489, -1.412, 35.119]], "species": ["Ga", "Ga", "Ga", "Pd", "Pd", "Pd", "Sc", "Sc", "Sc", "Pd", "Pd", "Pd", "Si", "Si", "Si", "Si", "Si", "Si", "Si", "C", "C", "C", "C", "C", "C", "C", "Si", "Si", "Si", "Si", "Si", "Si", "Si", "C", "C", "C", "C", "C", "C", "C", "Si", "Si", "Si", "Si", "Si", "Si", "Si", "C", "C", "C", "C", "C", "C", "C", "Si", "Si", "Si", "Si", "Si", "Si", "Si", "C", "C", "C", "C", "C", "C", "C", "Si", "Si", "Si", "Si", "Si", "Si", "Si", "C", "C", "C", "C", "C", "C", "C", "Si", "Si", "Si", "Si", "Si", "Si", "Si", "C", "C", "C", "C", "C", "C", "C", "Si", "Si", "Si", "Si", "Si", "Si", "Si", "C", "C", "C", "C", "C", "C", "C", "Si", "Si", "Si", "Si", "Si", "Si", "Si", "C", "C", "C", "C", "C", "C", "C", "Si", "Si", "Si", "Si", "Si", "Si", "Sc", "Pd", "Pd", "Sc", "Sc", "Pd", "Pd", "Pd", "Pd", "Ga", "Ga", "Ga", "Pd", "Pd", "Pd", "Sc", "Sc", "Sc", "Pd", "Pd", "Pd", "Ga", "Ga", "Ga", "Pd", "Pd", "Pd", "Sc", "Sc", "Sc", "Pd", "Pd", "Pd"], "cartesian_positions_angstrom": [[-5.051, 1.836, -13.581], [-3.689, 6.096, -13.704], [-0.801, 2.556, -13.686], [-0.106, -0.103, -13.502], [-4.554, -0.561, -12.715], [-3.038, 3.666, -12.707], [-7.268, 0.536, -11.859], [-6.035, 4.222, -12.077], [-2.166, 0.713, -11.887], [-6.451, -2.0, -11.204], [-2.698, -1.963, -11.14], [-4.642, 1.767, -11.012], [-4.593, -0.771, -10.089], [-6.352, -3.841, -9.723], [-1.197, -0.88, -9.71], [-6.491, 2.11, -9.675], [-4.296, 4.094, -9.783], [-1.833, 4.281, -9.669], [-2.812, 2.026, -9.596], [-4.612, -0.866, -8.05], [-6.194, -3.56, -7.845], [-1.515, -0.903, -7.843], [-6.179, 1.824, -7.83], [-4.606, 4.403, -7.904], [-1.534, 4.44, -7.82], [-3.058, 1.778, -7.774], [-4.617, -2.659, -7.352], [-3.082, -0.02, -7.286], [-6.14, 0.014, -7.304], [-3.082, 5.315, -7.224], [-4.62, 2.661, -7.208], [-1.529, 2.677, -7.166], [-0.016, 0.01, -7.16], [-4.612, -2.66, -5.408], [-6.14, 0.002, -5.382], [-3.081, -0.008, -5.372], [-4.624, 2.665, -5.328], [-0.007, 0.007, -5.302], [-1.535, 2.672, -5.301], [-3.081, 5.329, -5.34], [-6.144, -3.54, -4.713], [-1.531, 4.454, -4.717], [-4.613, -0.894, -4.738], [-6.156, 1.77, -4.712], [-1.548, -0.89, -4.712], [-3.081, 1.772, -4.716], [-4.621, 4.447, -4.724], [-6.153, -3.553, -2.831], [-1.538, 4.441, -2.831], [-4.615, -0.888, -2.831], [-6.153, 1.776, -2.831], [-1.538, -0.888, -2.831], [-3.077, 1.776, -2.831], [-4.615, 4.441, -2.831], [-1.538, 0.888, -2.204], [-3.077, 3.553, -2.204], [-6.153, -1.776, -2.204], [-1.538, 6.217, -2.204], [-3.077, -1.776, -2.204], [-4.615, 0.888, -2.204], [-6.153, 3.553, -2.204], [-1.538, 0.888, -0.317], [-3.077, 3.553, -0.317], [-6.153, -1.776, -0.317], [-1.538, 6.217, -0.317], [-3.077, -1.776, -0.317], [-4.615, 0.888, -0.317], [-6.153, 3.553, -0.317], [-4.615, -2.664, 0.314], [-6.153, 0.0, 0.314], [-3.077, 0.0, 0.314], [-4.615, 2.664, 0.314], [0.0, 0.0, 0.314], [-1.538, 2.664, 0.314], [-3.077, 5.329, 0.314], [-4.615, -2.664, 2.206], [-6.153, 0.0, 2.206], [-3.077, 0.0, 2.206], [-4.615, 2.664, 2.206], [0.0, 0.0, 2.206], [-1.538, 2.664, 2.206], [-3.077, 5.329, 2.206], [-1.538, 0.888, 2.831], [-3.077, 3.553, 2.831], [-6.153, -1.776, 2.831], [-1.538, 6.217, 2.831], [-3.077, -1.776, 2.831], [-4.615, 0.888, 2.831], [-6.153, 3.553, 2.831], [-1.554, 0.89, 4.715], [-3.071, 3.566, 4.72], [-6.154, -1.779, 4.713], [-1.531, 6.222, 4.724], [-3.081, -1.776, 4.72], [-4.615, 0.897, 4.72], [-6.151, 3.549, 4.724], [-6.164, -3.562, 5.332], [-1.527, 4.449, 5.352], [-4.623, -0.881, 5.336], [-6.148, 1.776, 5.373], [-1.539, -0.886, 5.341], [-3.084, 1.794, 5.352], [-4.611, 4.438, 5.352], [-6.168, -3.569, 7.207], [-1.53, -0.89, 7.217], [-4.616, -0.886, 7.212], [-4.608, 4.438, 7.246], [-1.522, 4.452, 7.241], [-3.089, 1.789, 7.252], [-6.15, 1.768, 7.29], [-4.631, -2.667, 7.794], [-1.532, 2.673, 7.835], [-3.067, -0.011, 7.85], [-3.062, 5.345, 7.888], [-1.551, 7.987, 7.905], [-4.628, 2.678, 7.922], [-6.139, -0.017, 7.914], [-4.632, -2.638, 9.646], [-3.135, 0.032, 9.68], [-3.066, 5.308, 9.732], [-7.627, 2.701, 9.749], [-1.522, 2.673, 9.719], [-6.16, -0.038, 9.89], [-4.649, 2.706, 9.959], [-6.094, -3.567, 10.333], [-3.072, 1.733, 10.244], [-4.626, 4.606, 10.343], [-4.525, -0.922, 10.357], [-1.624, 4.435, 10.446], [-6.242, 1.76, 10.506], [-1.547, -0.816, 10.994], [-1.665, 2.309, 12.027], [-3.464, -2.155, 12.488], [-4.404, 2.958, 12.551], [-5.829, -0.955, 12.878], [-6.859, 1.498, 12.872], [-2.37, 4.702, 12.998], [-2.936, 0.512, 13.677], [-5.471, -3.912, 12.869], [-2.015, -1.716, 14.494], [-1.115, 2.248, 14.447], [-5.119, 1.275, 14.628], [-4.562, -1.066, 15.447], [-0.266, -0.081, 15.37], [-3.337, 3.228, 15.234], [-1.174, 5.069, 15.95], [-2.758, 0.667, 16.48], [-4.287, -3.645, 15.417], [-2.11, -2.139, 16.987], [-5.562, 2.094, 16.827], [-0.517, 2.538, 16.873], [-4.593, -1.735, 17.948], [-0.292, -0.484, 17.903], [-3.454, 3.332, 17.748], [-1.465, 4.568, 18.802], [-2.742, -0.144, 19.07], [-4.517, -4.151, 18.906], [-2.308, -2.627, 19.903], [-5.434, 0.916, 19.087], [-0.842, 2.023, 19.679], [-4.927, -1.652, 20.535], [-0.174, -0.812, 20.446], [-3.491, 2.569, 20.158]]}, "structure_relaxed_in_r2scan": {"lattice_angstrom": [[-1.538, 7.993, 0.0], [-6.153, -5.329, 0.0], [2.301, -1.333, 35.089]], "species": ["Ga", "Ga", "Ga", "Pd", "Pd", "Pd", "Sc", "Sc", "Sc", "Pd", "Pd", "Pd", "Si", "Si", "Si", "Si", "Si", "Si", "Si", "C", "C", "C", "C", "C", "C", "C", "Si", "Si", "Si", "Si", "Si", "Si", "Si", "C", "C", "C", "C", "C", "C", "C", "Si", "Si", "Si", "Si", "Si", "Si", "Si", "C", "C", "C", "C", "C", "C", "C", "Si", "Si", "Si", "Si", "Si", "Si", "Si", "C", "C", "C", "C", "C", "C", "C", "Si", "Si", "Si", "Si", "Si", "Si", "Si", "C", "C", "C", "C", "C", "C", "C", "Si", "Si", "Si", "Si", "Si", "Si", "Si", "C", "C", "C", "C", "C", "C", "C", "Si", "Si", "Si", "Si", "Si", "Si", "Si", "C", "C", "C", "C", "C", "C", "C", "Si", "Si", "Si", "Si", "Si", "Si", "Si", "C", "C", "C", "C", "C", "C", "C", "Si", "Si", "Si", "Si", "Si", "Si", "Sc", "Pd", "Pd", "Sc", "Sc", "Pd", "Pd", "Pd", "Pd", "Ga", "Ga", "Ga", "Pd", "Pd", "Pd", "Sc", "Sc", "Sc", "Pd", "Pd", "Pd", "Ga", "Ga", "Ga", "Pd", "Pd", "Pd", "Sc", "Sc", "Sc", "Pd", "Pd", "Pd"], "cartesian_positions_angstrom": [[-5.006, 1.785, -13.574], [-3.724, 6.03, -13.682], [-0.743, 2.638, -13.627], [-0.084, -0.047, -13.492], [-4.556, -0.627, -12.706], [-3.065, 3.658, -12.681], [-7.28, 0.535, -11.892], [-6.013, 4.178, -12.06], [-2.183, 0.729, -11.928], [-6.434, -2.007, -11.161], [-2.654, -1.969, -11.096], [-4.65, 1.709, -11.018], [-4.581, -0.799, -10.054], [-6.317, -3.86, -9.718], [-1.186, -0.82, -9.704], [-6.47, 2.094, -9.67], [-4.362, 4.103, -9.758], [-1.848, 4.302, -9.691], [-2.855, 2.08, -9.617], [-4.611, -0.872, -8.05], [-6.192, -3.569, -7.842], [-1.506, -0.899, -7.842], [-6.176, 1.816, -7.829], [-4.61, 4.396, -7.885], [-1.551, 4.439, -7.839], [-3.059, 1.786, -7.793], [-4.62, -2.66, -7.342], [-3.078, -0.014, -7.296], [-6.146, 0.008, -7.312], [-3.084, 5.319, -7.222], [-4.621, 2.656, -7.196], [-1.532, 2.672, -7.174], [-0.008, 0.006, -7.15], [-4.614, -2.657, -5.399], [-6.144, -0.001, -5.383], [-3.083, -0.009, -5.375], [-4.618, 2.662, -5.321], [-0.003, 0.002, -5.294], [-1.534, 2.668, -5.307], [-3.082, 5.327, -5.337], [-6.144, -3.544, -4.711], [-1.532, 4.448, -4.719], [-4.616, -0.89, -4.736], [-6.151, 1.767, -4.711], [-1.55, -0.89, -4.712], [-3.078, 1.769, -4.716], [-4.622, 4.445, -4.722], [-6.153, -3.553, -2.831], [-1.538, 4.441, -2.831], [-4.615, -0.888, -2.831], [-6.153, 1.776, -2.831], [-1.538, -0.888, -2.831], [-3.077, 1.776, -2.831], [-4.615, 4.441, -2.831], [-1.538, 0.888, -2.204], [-3.077, 3.553, -2.204], [-6.153, -1.776, -2.204], [-1.538, 6.217, -2.204], [-3.077, -1.776, -2.204], [-4.615, 0.888, -2.204], [-6.153, 3.553, -2.204], [-1.538, 0.888, -0.317], [-3.077, 3.553, -0.317], [-6.153, -1.776, -0.317], [-1.538, 6.217, -0.317], [-3.077, -1.776, -0.317], [-4.615, 0.888, -0.317], [-6.153, 3.553, -0.317], [-4.615, -2.664, 0.314], [-6.153, 0.0, 0.314], [-3.077, 0.0, 0.314], [-4.615, 2.664, 0.314], [0.0, 0.0, 0.314], [-1.538, 2.664, 0.314], [-3.077, 5.329, 0.314], [-4.615, -2.664, 2.206], [-6.153, 0.0, 2.206], [-3.077, 0.0, 2.206], [-4.615, 2.664, 2.206], [0.0, 0.0, 2.206], [-1.538, 2.664, 2.206], [-3.077, 5.329, 2.206], [-1.538, 0.888, 2.831], [-3.077, 3.553, 2.831], [-6.153, -1.776, 2.831], [-1.538, 6.217, 2.831], [-3.077, -1.776, 2.831], [-4.615, 0.888, 2.831], [-6.153, 3.553, 2.831], [-1.544, 0.886, 4.713], [-3.068, 3.555, 4.718], [-6.15, -1.78, 4.711], [-1.528, 6.218, 4.722], [-3.074, -1.783, 4.719], [-4.612, 0.889, 4.717], [-6.147, 3.543, 4.722], [-6.154, -3.563, 5.33], [-1.526, 4.444, 5.35], [-4.615, -0.888, 5.338], [-6.142, 1.768, 5.37], [-1.532, -0.892, 5.344], [-3.079, 1.782, 5.348], [-4.606, 4.431, 5.35], [-6.154, -3.572, 7.199], [-1.526, -0.893, 7.214], [-4.61, -0.889, 7.215], [-4.602, 4.43, 7.243], [-1.518, 4.445, 7.243], [-3.079, 1.786, 7.245], [-6.135, 1.758, 7.289], [-4.618, -2.67, 7.797], [-1.518, 2.661, 7.824], [-3.058, -0.012, 7.844], [-3.06, 5.341, 7.884], [-1.538, 7.979, 7.89], [-4.616, 2.672, 7.923], [-6.133, -0.026, 7.92], [-4.622, -2.642, 9.648], [-3.131, 0.04, 9.67], [-3.057, 5.294, 9.727], [-7.607, 2.695, 9.731], [-1.497, 2.664, 9.709], [-6.147, -0.046, 9.902], [-4.626, 2.7, 9.98], [-6.081, -3.574, 10.326], [-3.044, 1.732, 10.241], [-4.62, 4.615, 10.356], [-4.502, -0.928, 10.359], [-1.611, 4.423, 10.442], [-6.233, 1.751, 10.515], [-1.533, -0.812, 10.959], [-1.657, 2.263, 12.038], [-3.423, -2.109, 12.479], [-4.397, 2.922, 12.501], [-5.833, -0.869, 12.8], [-6.89, 1.54, 12.899], [-2.355, 4.658, 13.02], [-2.929, 0.492, 13.651], [-5.444, -3.86, 12.896], [-1.993, -1.749, 14.499], [-1.1, 2.334, 14.432], [-5.114, 1.294, 14.621], [-4.577, -1.045, 15.432], [-0.294, -0.035, 15.339], [-3.363, 3.253, 15.258], [-1.158, 5.113, 15.979], [-2.778, 0.704, 16.457], [-4.317, -3.619, 15.395], [-2.126, -2.083, 17.002], [-5.552, 2.115, 16.82], [-0.566, 2.546, 16.874], [-4.634, -1.776, 17.939], [-0.295, -0.46, 17.869], [-3.46, 3.336, 17.765], [-1.49, 4.596, 18.772], [-2.844, -0.101, 19.038], [-4.585, -4.207, 18.946], [-2.417, -2.605, 19.852], [-5.466, 0.882, 19.047], [-0.926, 2.02, 19.666], [-5.047, -1.567, 20.54], [-0.328, -0.814, 20.398], [-3.54, 2.632, 20.186]]}}], "notes_on_the_results": {"notes": ["the search could add or remove atoms at the chemical potentials given, as if from a reservoir, and the interface energy includes what that gained; had the two crystals been their only source, with pure elements left over, the same cells would give 2.43 J/m², or less if those elements reacted in turn"]}, "run_times": ["structure search with the learned potential PET-MAD, 2 runs (163 to 230 atoms): 1,083 to 1,085 s each on 16 vCPUs (AMD EPYC).", "r²SCAN relaxation in our DFT code, 2 runs (163 to 230 atoms): 182 to 532 s each on 16 vCPUs (AMD EPYC, Intel Xeon).", "r²SCAN single point in our DFT code (230 atoms): 2,186 s on 16 vCPUs (Intel Xeon).", "r²SCAN single point in our DFT code (163 atoms): 168 s on 16 vCPUs (AMD EPYC)."]}